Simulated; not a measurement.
{"formula": "C6H6CuN5", "space_group": "Pmmn", "property": "lattice thermal conductivity", "of": {"temperature_K": 300}, "method": {"name": "the phonons' Boltzmann equation by relaxation times, with three-phonon and isotope scattering, and wave-like tunnelling between branches, on forces from r²SCAN+rVV10", "program": "The DFT code and phono3py 4.13, with our own scripts for the force constants", "known_error": "In our tests near 300 K, some in PBEsol, crystals that were too anharmonic for this method or had imaginary modes came out at 0.3 to 4 times the measured value."}, "notes": ["Hydrogen's zero-point motion is large, and its effect on the force constants is left out. An element's sites are numbered in the order in which the structure lists them.", "Wavevectors q are in the reciprocal axes of the conventional cell.", "The remaining notes are on the crystal's structure and ground state.", "The gap in r²SCAN+rVV10 is typically 20 to 30% too narrow, by our tests."], "caution": "Some of these results are doubtful; see the notes after them.", "structure": {"origin_choice": 2, "cell": {"a": 7.444, "b": 10.168, "c": 5.455}, "sites": [["Cu", "2a", 0.25, 0.25, 0.1265], ["C", "4e", 0.25, 0.0363, 0.526], ["C", "4e", 0.25, 0.5452, 0.7416], ["C", "4f", 0.5994, 0.25, 0.8174], ["N", "2b", 0.25, 0.75, 0.3016], ["N", "4e", 0.25, 0.1029, 0.3545], ["N", "4f", 0.041, 0.25, 0.913], ["H", "4e", 0.25, 0.0177, 0.9043], ["H", "8g", 0.1303, 0.6073, 0.7431]], "relaxed_in": "r²SCAN+rVV10", "starting_structure": "a measured one from the Crystallography Open Database"}, "values": {"conductivity_W_per_m_K": null}, "ground_state": {"method": "r²SCAN+rVV10", "program": "dft", "energy_above_hull_meV_per_atom": 281, "magnetic_order": "none"}, "notes_on_the_results": {"notes": ["The conductivity isn't settled, since the fitted force constants give imaginary phonons, among them one of 5i cm⁻¹ at q = (1/6, 0, 0) (in the Brillouin zone of Pmmn), moving the atoms mostly along c, with 33% of its kinetic energy on N (13% on N2 and 13% on N3), 33% on C (11% on C1 and 11% on C2) and 32% on Cu, which may be the fit's error or a real instability.", "With the imaginary modes simply left out, phono3py gives 1.9 W/(m K) at 300 K, as a mean over directions, with principal values from 0.97 to 2.8. That is by relaxation times and tunnelling, and without four-phonon scattering. It may be far off, and counts as no value. In our test in DFT, five real crystals with modes of up to 110i cm⁻¹ came out at 0.3 to 1.9 times their measured conductivities.", "In its harmonic spectrum, by frozen waves, a mode at Γ or on the zone's boundary is too soft, beside the calculation's noise, to be sure of its frequency or that it's real.", "The remaining notes are on the crystal's structure and ground state.", "Its volume ends 6% smaller than in the measured structure from which it began. The calculation leaves out thermal and zero-point expansion."]}, "run_times": {"this_property": ["Drawing of randomly displaced supercells: 3 s on 4 vCPUs (Intel Xeon).", "r²SCAN+rVV10 single point, 44 runs: from 8 s (180 atoms, 1 k-point) to 33 s (180 atoms, 6 k-points) on 16 vCPUs (AMD EPYC), summing to 10 min.", "r²SCAN DFPT permittivity and Born charges with their ground state (36 atoms, 24 k-points, further k-points of its own for the field's response): 18 s on 16 vCPUs (AMD EPYC).", "phono3py, harmonic phonons, after a fit of force constants to given forces (36 atoms, 175 q-points): 2.5 min on 16 vCPUs (AMD EPYC).", "phono3py, phonon Boltzmann transport by relaxation times with three-phonon scattering, after a fit of force constants to given forces (36 atoms, 175 q-points): 6.2 min on 16 vCPUs (AMD EPYC).", "Together these used 5.2 vCPU-hours."]}}